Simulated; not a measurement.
{"formula": "SrIr6In12", "space_group": "R-3m", "property": "relaxed structure and formation energy", "method": {"name": "r²SCAN", "program": "our DFT code", "known_error": "On alloys and other crystals with few anions or none in our tests, it missed measured formation enthalpies by 0.05 eV per atom and volumes by 1.5% on average. Its competing phases and elements may have used any of our builds. Put on one zero, their energies agreed within 0.13 meV per atom in nine of ten, but about one magnetic run in fifty ended in another state."}, "notes": ["A learned potential took the relaxation's first steps, and DFT finished it. No distortion of lower symmetry was looked for, except any that an order of spins or orbitals brings, so the crystal may be unstable against one.", "The values with spin–orbit coupling rest on a further run, with no atom moved. All the others leave it out. In our tests on six compounds, our DFT code and VASP differed by 0.01 eV per atom on average in the coupling's effect on the formation energy.", "The hull is built from a list of measured and predicted phases of these elements, in the same method. Most of those were relaxed by a learned potential and then loosely by DFT, which in a few left the potential's cell as it was.", "In our tests the cohesive energies of 22 transition metals missed by 0.4 eV per atom on average, and a compound carries its elements' errors in proportion.", "The states at the Fermi level are averaged over about 0.1 eV.", "A label such as In1 counts that element's sites, in the structure's order.", "The formation energy is relative to fcc Sr (ferromagnetic in r²SCAN, unlike the real metal; the moments lower that metal by about 8 meV per Sr atom), fcc Ir and tetragonal In.", "Our list of phases has no other structure of this formula, so none was compared."], "structure": {"cell": {"a": 12.473, "c": 9.193}, "sites": [["Sr", "3a", 0, 0, 0], ["Ir", "18h", 0.139, 0.861, 0.594], ["In", "18g", 0.3787, 0, 0.5], ["In", "18h", 0.0887, 0.9113, 0.3266]], "relaxed_in": "r²SCAN", "before_relaxation": {"source": "a calculated one from the Alexandria database", "space_group": "R-3m", "cell": {"a": 12.589, "c": 9.272}, "sites": [["Sr", "3a", 0, 0, 0], ["Ir", "18h", 0.1395, 0.8605, 0.5946], ["In", "18g", 0.3784, 0, 0.5], ["In", "18h", 0.0885, 0.9115, 0.3273]]}}, "values": {"formation_energy_eV_per_atom": -0.263, "energy_above_hull_meV_per_atom": 70, "cohesive_energy_eV_per_atom": 4.12, "band_gap_eV": 0.0, "states_at_fermi_level_per_eV_per_atom": 0.35, "unenhanced_sommerfeld_coefficient_mJ_per_K2_per_mol_of_atoms": 0.84, "density_g_per_cm3": 10.53, "volume_Å3_per_atom": 21.73, "magnetic_order": "none", "formation_energy_with_spin_orbit_eV_per_atom": -0.251, "band_gap_with_spin_orbit_eV": 0.0, "states_at_fermi_level_with_spin_orbit_per_eV_per_atom": 0.36, "dimensions_of_bonding": 3, "is_polar": false, "nearest_neighbours_Å": {"Ir–In": 2.69, "Sr–In": 3.56}, "neighbours": {"Sr": "18 In (6 at 3.56 and 12 at 4.20 Å) and 6 Ir at 4.25 Å", "Ir": "8 In (7 at 2.69 to 2.74 and 1 at 3.26 Å), 2 Ir at 3.47 Å and 1 Sr at 4.25 Å", "In1": "4 Ir at 2.74 Å, 7 In at 3.02 to 3.59 Å and 2 Sr at 4.20 Å", "In2": "4 Ir (1 at 2.69, 2 at 2.73 and 1 at 3.26 Å), 5 In (2 at 3.03, 2 at 3.32 and 1 at 3.37 Å) and 1 Sr at 3.56 Å"}, "lowest_mixture_of_other_formulas": [{"formula": "IrIn2", "space_group": "Fm-3m", "share_of_atoms": 0.789, "formation_energy_eV_per_atom": -0.282, "structure_is_from": "Alexandria"}, {"formula": "SrIrIn2", "space_group": "Cmcm", "share_of_atoms": 0.21, "formation_energy_eV_per_atom": -0.525, "structure_is_from": "the Materials Project"}], "energy_above_that_mixture_meV_per_atom": 70}, "notes_on_the_results": {"notes": ["No lower state came from starting with parallel spins."]}, "run_times": {"relaxation_and_ground_state": ["The learned potential PET-MAD, first guess at the structure, which DFT may not use (19 atoms): 21 s on 4 vCPUs (Intel Xeon).", "Our DFT code, r²SCAN single point, 2 runs (19 atoms): 31 s (100 k-points, light settings) and 35 s (3×3×3 k-mesh, spin-polarised) on 4 vCPUs (Intel Xeon).", "Our DFT code, r²SCAN single point, 3 runs (19 atoms): from 16 s (208 k-points) to 25 s (100 k-points, spin-polarised, light settings) on 16 vCPUs (Intel Xeon), summing to 58 s.", "Our DFT code, r²SCAN relaxation (19 atoms, 100 k-points, 5 steps): 17 s on 16 vCPUs (Intel Xeon).", "Our DFT code, r²SCAN single point with band energies (19 atoms, 5×5×5 k-mesh, bands at 103 k-points): 48 s on 16 vCPUs (Intel Xeon).", "Our DFT code, r²SCAN single point with density of states (19 atoms, 54 k-points, 432-point k-mesh for the density of states): 15 s on 16 vCPUs (Intel Xeon).", "Our DFT code, r²SCAN+SOC single point with density of states (19 atoms, 54 k-points, 432-point k-mesh for the density of states): 63 s on 16 vCPUs (Intel Xeon).", "Together these used 59 vCPU-minutes."]}}